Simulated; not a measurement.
{"formula": "SiAs2", "space_group": "Pnma", "property": "spin–orbit splittings at the band edges", "method": {"name": "r²SCAN with spin–orbit coupling", "program": "dft", "known_error": "In our tests on 11 semiconductors with no atom heavier than tellurium, r²SCAN's split-off energies were typically 5% under the measured ones (in Carrier and Wei, arXiv:cond-mat/0403409), while its gaps are usually too narrow, and its spin splittings have had only one test against measurement (Sakano et al., arXiv:1205.3005)."}, "notes": ["The bands, and so the gap, were made self-consistent with spin–orbit coupling, with no atom moved.", "The crystal has an inversion, which with time reversal keeps every level twofold, so no band's spins are split.", "Coordinates of k are in the reciprocal axes of the conventional cell."], "caution": "The crystal's structure or ground state is in some doubt; see the notes after the results.", "structure": {"cell": {"a": 6.855, "b": 3.66, "c": 11.218}, "sites": [["Si", "4c", 0.1464, 0.25, 0.0572], ["As", "4c", 0.0243, 0.25, 0.855], ["As", "4c", 0.4915, 0.25, 0.0759]], "relaxed_in": "r²SCAN+rVV10", "starting_structure": "a calculated one from the Alexandria database"}, "values": {"r²SCAN_gap_without_the_coupling_eV": 0.86, "r²SCAN_gap_with_the_coupling_eV": 0.85, "valence_top_at": "zone-boundary point k = (0.5, 0, 0.5)", "conduction_bottom_at": "near k = (0.12, 0, 0.35)", "valence_spin_splitting_meV": 0, "valence_spin_splitting_coefficient_α_eV_Å": 0, "conduction_spin_splitting_meV": 0, "conduction_spin_splitting_coefficient_α_eV_Å": 0}, "ground_state": {"method": "r²SCAN+rVV10", "program": "dft", "energy_above_hull_meV_per_atom": 87, "magnetic_order": "none"}, "notes_on_the_results": {"notes": ["Without the coupling, neither edge is a threefold level that lies clear of the other bands, so no split-off energy is given.", "The remaining notes are on the crystal's structure and ground state.", "The crystal lies 87 meV per atom above another structure of this formula, one from the Materials Project in space group Pbam.", "At its size, the gap in r²SCAN+rVV10 is typically 20 to 40% too narrow, by our tests, and can be under half the real one."]}, "run_times": {"this_property": ["r²SCAN single point, 2 runs (12 atoms): 11 s (36 k-points) and 22 s (150 k-points) on 4 vCPUs (Intel Xeon).", "r²SCAN single point with band energies (12 atoms, 36 k-points, bands at 74 k-points): 15 s on 16 vCPUs (Intel Xeon).", "r²SCAN single point with band energies, 2 runs (12 atoms, 36 k-points): 14 s (bands at 36 k-points) and 26 s (bands at 39 k-points) on 4 vCPUs (Intel Xeon).", "r²SCAN+SOC single point with band energies (12 atoms, 36 k-points, with a search for the band edges over many further k-points): 18 s on 16 vCPUs (Intel Xeon).", "Together these used 14 vCPU-minutes."]}}